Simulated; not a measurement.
{"step": "SiFN(CH3)2* → SiN(CH3)2* + F*", "face": "tetragonal MoSi₂(112)", "about": "Part of a network of reactions for the thermal atomic layer deposition of MoSi2 on itself. The slab was cut from the crystal at rev-vdW-DF2's lattice (a = 3.215, c = 7.867 Å), and is 8.3 Å thick, with its lowest 57% of atoms held and Si outermost. In rev-vdW-DF2 it had the lowest surface energy of 19 endings of 9 low-index faces that aren't polar, each in its smallest cell, at chemical potentials midway between those of the film's equilibria with its two neighbouring solids. In rev-vdW-DF2's tests of this slab with Cl, CO and an adatom, a finer k-mesh than the energies' moved an energy of adsorption by up to 0.02 eV (1.8%), a wider cell (where the site was the same) by 0.03 eV (2.3%), and more held layers by 0.09 eV (7.4%), where the percentages are of those energies' mean size. Its outer atoms shift off their symmetric places, in patterns that lie within 0.02 eV a cell of one another. The film is taken to be this form of the crystal, though it may grow in another, or be amorphous.", "method": "Plane-wave PAW DFT in our DFT code. rev-vdW-DF2 made the structures and vibrations, from starts that learned potentials proposed, and r²SCAN+rVV10, optB88-vdW and RPBE are single points on those structures. optB88-vdW is close kin to rev-vdW-DF2, so their agreement shows little, and RPBE has no dispersion, so it binds large fragments too weakly. A star marks what is adsorbed. Each fragment is alone in its cell on a clean face, where a film that grows is crowded and rough. Energies are electronic, with no zero-point energy unless they say so. The slab is Mo24Si60, with its lowest 48 atoms held, in a cell of 1.24 nm² by 25 Å, with a dipole correction. Its k-mesh is 2×2 shifted for structures and 3×3 for energies, which are extrapolated from a Gaussian smearing of 0.2 eV. Each energy had a search for lower electronic states. rev-vdW-DF2's also tested for a magnet, and the other methods have spin only where it found one. Wavenumbers are with the slab held still, so by the reduced mass the stretch of a bond to one of its atoms is too low, by up to about half where that atom is much the lighter. Reactants and products are each at their lowest found, and apart, from runs that aren't among those timed here. Atoms count as bonded within 1.22 times the sum of their covalent radii plus 0.1 Å, and hollows of different stacking aren't told apart.", "search": "The learned potential PET-MAD began 18 scans and 40 guesses with the bonds half made, and refined the lowest, which it also tried at 24 other places. Another learned potential climbed from 32 copies of the lowest tops. DFT tried 4 of the lowest paths, and a lower one may exist. Moves between sites and conformers are taken to be faster than the step. One calculator jumped between all these structures, which is the likely cause of any warning on its trajectory's energy.", "known_errors": ["Against 15 barriers of small molecules on Ru, Rh, Ir and NiAl, derived from measurements (three are those of functionals that match molecular beams, one of them RPBE), the mean absolute error was 0.41 eV (46% of the mean size) in rev-vdW-DF2, 0.50 (55%) in r²SCAN+rVV10, 0.35 (39%) in optB88-vdW and 0.16 (18%) in RPBE. On average rev-vdW-DF2 put the 7 from the gas 0.56 eV (77%) too low, the 5 splittings on the surface 0.29 eV (31%) too low and the 3 recombinations 0.28 eV (22%) too high. In rev-vdW-DF2, 29 differences between them of over 0.2 eV (0.87 on average) were 58% off, and 86% had the right sign. So rev-vdW-DF2 missed our pass mark (0.2 eV and 25%, with differences under 50% off and 85% right in sign). RPBE met it. Trends between faces are barely tested. No measured case had a halogen, a precursor or a large ligand, or was on Mo or a silicide.", "A random 162 steps were searched again on PET-MAD alone, about three times as hard and from another seed. In rev-vdW-DF2 its top was over 0.1 eV lower (about 14% of a typical barrier) in 24, and that much higher in 11. Only 10 of the lower ones were converged saddles that lead to the products, and those were at most 0.5 eV lower.", "As a test of the program alone, VASP made r²SCAN+rVV10 single points on the same structures for 1099 steps of smaller fragments without spin. Its barriers differed from our DFT code's by a mean 0.004 eV (0.6% of their mean size), and by at most 0.03."], "outcome": "The top is a saddle that was converged on DFT's forces, with a negative curvature along its mode. DFT relaxations from its two sides gave the structures before and after it. Those could stop at 0.05 eV/Å, so either may be a shelf and no true minimum.", "top_above_the_reactants_eV": {"rev-vdW-DF2": 0.97, "r²SCAN+rVV10": 1.11, "optB88-vdW": 0.98, "RPBE": 0.78, "range": "0.33 eV, 34% of their mean size (0.14 eV without RPBE)"}, "reaction_energy_eV": {"rev-vdW-DF2": -0.03, "r²SCAN+rVV10": 0.1, "optB88-vdW": 0.02, "RPBE": -0.14, "range": "0.24 eV, of values near zero (0.13 eV without RPBE)", "signs": "differ, but only by RPBE's"}, "rates": {"about": "By transition-state theory, at kT/h over the highest in free energy of the top and the two sides, with no tunnelling, diffusion or count of equivalent paths. Where two fragments meet, a constant is per site, and is to be multiplied by both coverages. The adsorbate's atoms vibrate harmonically on a rigid slab, with imaginary modes and those under 50 cm⁻¹ raised to that, which understates the entropy of what is loosely bound.", "°C": [200, 300, 400], "forward": {"rev-vdW-DF2_zero_point_change_to_the_top_eV": -0.05, "rev-vdW-DF2_prefactor_over_the_top_at_300_°C_per_s": "5.0e+13", "log10_rate_constant_per_s": {"rev-vdW-DF2": [3.9, 5.7, 6.9], "r²SCAN+rVV10": [2.3, 4.4, 5.8], "optB88-vdW": [3.7, 5.5, 6.8], "RPBE": [5.9, 7.3, 8.3], "range": [3.6, 2.9, 2.5], "range_without_RPBE": [1.6, 1.3, 1.1]}}, "backward": {"rev-vdW-DF2_zero_point_change_to_the_top_eV": -0.02, "rev-vdW-DF2_prefactor_over_the_top_at_300_°C_per_s": "1.8e+13", "log10_rate_constant_per_s": {"rev-vdW-DF2": [2.8, 4.6, 5.9], "r²SCAN+rVV10": [2.6, 4.5, 5.8], "optB88-vdW": [3.2, 5.0, 6.2], "RPBE": [3.6, 5.3, 6.5], "range": [1.0, 0.8, 0.7], "range_without_RPBE": [0.6, 0.5, 0.4]}}}, "in_rev-vdW-DF2": {"apart": {"SiFN(CH3)2*": "N to 1 Si; Si to 1 Mo and 3 Si", "SiN(CH3)2*": "N to 1 Si; Si to 1 Mo and 2 Si", "F*": "F to 1 Si"}, "along_the_path": {"before": {"eV_against_the_top_on_the_structures_mesh": -0.66, "parting_Si10–F11_Å": 1.63, "bonded": "N to 1 Si; Si to 1 Mo and 2 Si"}, "top": {"eV_against_the_top_on_the_structures_mesh": 0.0, "parting_Si10–F11_Å": 1.87, "bonded": "Si to 1 Mo and 3 Si; F to 1 Si"}, "after": {"eV_against_the_top_on_the_structures_mesh": -1.03, "parting_Si10–F11_Å": 3.33, "bonded": "Si to 1 Mo and 2 Si; F to 1 Si"}}, "at_the_top": {"bonds_to_the_slab_Å": {"Si10–Si(s)": [2.41, 2.73, 2.89], "Si10–Mo(s)": [2.48], "F11–Si(s)": [2.06]}, "own_bonds_Å": {"C1–N5": 1.46, "N5–C6": 1.46, "N5–Si10": 1.72, "Si10–F11": 1.87}, "bader_charge_e": -0.25, "bader_charges_e": {"C1": 0.34, "N5": -1.45, "C6": 0.34, "Si10": 1.33, "F11": -0.88}, "work_function_eV": {"clean": 4.58, "with_it": 4.2}, "d_band_centre_of_the_bonded_atoms_when_clean_eV": -0.28, "largest_move_of_a_slab_atom_Å": 0.4, "wavenumbers_cm-1": "151i 57 70 84 123 161 176 203 223 252 283 337 390 435 670 974 1050 1076 1121 1154 1266 1393 1418 1420 1430 1442 1462 2867 2898 2928 2941 3012 3031", "structure_Å": "C1 0.00 0.00 3.09; H2 -0.02 -0.04 4.20; H3 1.04 0.13 2.76; H4 -0.58 0.89 2.78; N5 -0.57 -1.22 2.54; C6 -1.91 -1.50 3.03; H7 -2.32 -2.41 2.57; H8 -1.89 -1.65 4.13; H9 -2.59 -0.66 2.81; Si10 0.19 -2.09 1.26; F11 -0.42 -3.76 1.83; Mo(s) 0.19 -2.54 -1.17; Si(s) -0.62 -0.17 -0.51; Si(s) -1.03 -4.37 -0.04; Si(s) 2.21 -1.20 0.31"}}, "notes_on_the_results": {"doubts": ["SiFN(CH3)2* moves an atom of the slab by 1.57 Å, so it doesn't simply lie on the face as that was cut."]}, "run_times": ["a search for a fragment's poses with the learned potential PET-MAD (95 atoms): 850 s on 16 vCPUs (AMD EPYC).", "a search for a step's saddles with the learned potential PET-MAD (95 atoms): 738 s on 16 vCPUs (AMD EPYC).", "rev-vdW-DF2 search for a saddle and its ends in our DFT code, with the learned potential PET-MAD choosing the steps, 2 runs (95 atoms): 582 to 1,484 s each on 16 vCPUs (AMD EPYC).", "rev-vdW-DF2 relaxation of a slab in our DFT code (84 atoms): 23 s on 16 vCPUs (AMD EPYC).", "rev-vdW-DF2 single point on a slab in our DFT code, with a search for lower electronic states, 3 runs (84 to 95 atoms): 16 to 205 s each on 16 vCPUs (AMD EPYC).", "r²SCAN+rVV10 single point on a slab in our DFT code, with a search for lower electronic states, 2 runs (84 to 95 atoms): 92 to 271 s each on 16 vCPUs (AMD EPYC, Intel Xeon).", "optB88-vdW single point on a slab in our DFT code, with a search for lower electronic states, 2 runs (84 to 95 atoms): 29 to 62 s each on 16 vCPUs (AMD EPYC).", "RPBE single point on a slab in our DFT code, with a search for lower electronic states, 2 runs (84 to 95 atoms): 41 to 52 s each on 16 vCPUs (AMD EPYC).", "searches for saddles and their ends with a learned potential, and not DFT (95 atoms): 40 s on one shared H100.", "rev-vdW-DF2 force constants of an adsorbate by finite differences in our DFT code, 2 runs (95 atoms): 425 to 707 s each on 16 vCPUs (AMD EPYC)."]}